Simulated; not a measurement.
{"material": "amorphous Sn₆₆Hf₁₈In₁₆ oxide", "family": "amorphous oxide semiconductors", "design": {"base": "Sn", "second": "Hf", "second_percent": 18, "third": "In", "third_percent": 16, "fourth": null, "fourth_percent": 0}, "nominal_atomic_percent": {"Hf": 6.16, "In": 5.48, "O": 65.75, "Sn": 22.6}, "method": "One cell of this glass, which learned potentials quenched from the melt and DFT then relaxed. One cell's values scatter about the glass's. Springs kept the hot anions from pairing. So fast a quench leaves more disorder than a real glass has, and the composition may really crystallise or unmix. VASP then calculated the cells in r²SCAN+rVV10 at one k-point, without spin. A cell counts as relaxed if no force is over 0.15 eV/Å. A learned potential proposes how the ions follow a strain or a field, and directions in which it slides are pinned. That can leave one cell's modulus a fifth too high. The moduli are Voigt's averages, an upper bound. Neighbours are counted within 1.32 times the cation's usual distance to its three nearest anions, and their means are over the cations. The mean bond length averages each kind of bond's median. The formation energy is from the elements' crystals and molecules, whose runs had their own cutoff and k-meshes, with no correction. The electrons' responses are plain r²SCAN's. ε∞ is from our DFT code, by perturbation theory on a 3×3×3 mesh, with the cells as VASP had relaxed them. The ions' part of κ is VASP's, with Born charges from a finite field at one k-point. The spectrum is VASP's, of independent electrons on a 3×3×3 mesh, with the empty bands raised by HSE06's shift. Tauc's line is fitted where α is 30,000 to 200,000 per cm, and no gap is given where it ends well below the cells' lowest transitions. The index is at 633 nm, from our DFT code's ε∞, with that spectrum's dispersion.", "check_against_measurements": {"summary": "Against measurements on dense films and bulk glasses of oxides and oxynitrides, this method's mean error, and its root-mean-square error in a change, were: density 1% low and 5% (45 cases); Young's modulus 18% low and 21% (29 cases); index 1% high and 3% (34 cases); dielectric constant κ 3% low and 37% (76 cases); Tauc gap 13% low and 23% (31 cases, and 1 with no value). Over amorphous materials of all sorts, they were 1% high and 2% for 50 bond lengths, and 1% high and 13% for 53 coordination numbers. No formation energy or thermal conductivity was compared. Those cases had ε∞ from VASP's finite field at one k-point, so the index and κ with our DFT code's ε∞ haven't been compared with measurements.", "properties": {"density": {"bar": "met", "least_change_taken_as_resolved": "12%"}, "Young's modulus": {"bar": "missed, with an error in a change of 21% (23% among films), against a bar of 11% and 64% for predicting no change", "least_change_taken_as_resolved": "26%"}, "refractive index": {"bar": "missed, with an error in a change of 4.1% among films, against a bar of 3.5% and 19% for predicting no change", "least_change_taken_as_resolved": "7%"}, "dielectric constant κ": {"bar": "missed, with an error in a change of 37% (45% among films), against a bar of 15% and 90% for predicting no change", "least_change_taken_as_resolved": "57%"}, "mean bond length": {"bar": "missed, with an error in a change of 2.7% among films, against a bar of 2% and 22% for predicting no change", "least_change_taken_as_resolved": "4%"}, "mean coordination number": {"bar": "missed, with an error in a change of 13% (15% among films), against a bar of 10% and 69% for predicting no change", "least_change_taken_as_resolved": "17%"}}}, "atoms_in_the_cell": {"Hf": 7, "In": 4, "O": 66, "Sn": 23}, "density_g_per_cm3": 7.125, "youngs_modulus_gpa": 119.238, "mean_coordination": 6.118, "mean_bond_length_angstrom": 2.092, "formation_energy_ev_per_atom": -2.162, "static_dielectric_constant": 15.405, "refractive_index": 2.099, "tauc_gap_ev": 3.036, "bulk_modulus_gpa": 125.18, "shear_modulus_gpa": 44.451, "electronic_dielectric_constant": 4.236, "hse06_gap_between_levels_at_gamma_ev": 2.675, "failures": [], "structure_from_the_learned_potential": {"cubic_cell_side_angstrom": 10.855, "positions_angstrom": {"Hf": [[2.913, 3.133, 0.227], [5.548, 0.347, 8.155], [5.237, 2.511, 5.67], [0.646, 1.76, 4.857], [7.303, 4.166, 7.563], [6.467, 7.842, 7.166], [6.516, 1.433, 0.673]], "In": [[0.949, 7.549, 4.118], [0.518, 9.82, 6.757], [8.923, 10.793, 9.956], [4.327, 7.327, 4.202]], "O": [[3.977, 0.964, 7.122], [3.274, 4.572, 1.982], [9.356, 5.275, 7.634], [10.786, 0.679, 3.19], [10.678, 2.957, 9.239], [5.362, 5.675, 3.546], [8.096, 7.248, 0.401], [4.647, 2.488, 1.201], [0.889, 2.123, 6.943], [8.467, 1.749, 0.087], [5.093, 9.396, 7.19], [2.914, 10.313, 2.589], [2.464, 8.497, 6.0], [7.531, 10.618, 8.326], [2.365, 1.543, 1.328], [6.808, 3.784, 5.36], [8.335, 9.001, 2.609], [5.799, 0.418, 2.342], [5.491, 1.188, 9.909], [9.54, 4.861, 0.359], [4.134, 5.971, 7.709], [3.841, 4.585, 9.916], [7.209, 4.55, 9.411], [6.89, 3.453, 1.226], [8.771, 2.742, 7.254], [10.479, 6.603, 2.607], [4.567, 8.794, 10.534], [4.477, 0.891, 4.664], [7.729, 10.522, 4.683], [10.129, 3.074, 2.435], [1.197, 4.101, 0.516], [0.155, 8.035, 7.894], [3.129, 5.988, 5.167], [5.481, 8.406, 2.107], [6.131, 7.398, 9.173], [10.357, 8.691, 5.181], [5.756, 5.928, 0.637], [3.438, 3.474, 5.994], [4.588, 9.323, 4.374], [6.549, 1.22, 6.574], [1.215, 5.105, 3.38], [9.956, 0.444, 5.562], [7.979, 5.215, 2.812], [0.481, 7.093, 0.228], [0.638, 6.4, 5.855], [2.218, 2.349, 3.796], [2.589, 7.511, 2.857], [9.059, 6.01, 4.963], [6.805, 5.928, 6.705], [8.325, 8.282, 7.156], [10.598, 3.606, 5.17], [7.231, 10.194, 0.248], [0.169, 1.026, 0.047], [4.698, 3.188, 3.671], [0.128, 9.162, 2.483], [5.4, 3.288, 7.662], [10.061, 0.259, 8.168], [10.097, 9.234, 10.578], [3.144, 6.844, 0.553], [2.644, 2.375, 9.207], [1.628, 4.817, 7.744], [1.63, 10.273, 8.556], [6.443, 7.698, 4.924], [1.731, 0.08, 5.439], [1.945, 9.549, 0.332], [2.548, 7.516, 8.884]], "Sn": [[0.931, 1.293, 8.851], [3.601, 10.278, 5.848], [1.08, 0.008, 1.627], [2.29, 6.687, 7.015], [9.916, 4.748, 3.474], [3.876, 1.305, 2.805], [5.302, 4.388, 2.019], [6.447, 8.369, 0.213], [3.47, 8.722, 1.389], [3.49, 3.92, 7.984], [9.546, 10.048, 3.888], [6.42, 9.603, 3.502], [2.888, 4.24, 4.152], [1.01, 8.554, 9.689], [7.651, 5.186, 0.358], [7.098, 5.696, 4.596], [9.722, 6.99, 6.631], [9.756, 7.966, 1.296], [10.161, 2.994, 0.414], [8.486, 0.79, 6.851], [1.581, 5.867, 1.457], [10.664, 3.807, 7.327], [4.258, 6.613, 9.72]]}}, "structure_relaxed_by_dft": {"cubic_cell_side_angstrom": 10.86, "positions_angstrom": {"Hf": [[2.954, 3.127, 0.227], [5.538, 0.311, 8.19], [5.252, 2.505, 5.667], [0.634, 1.77, 4.845], [7.317, 4.172, 7.573], [6.454, 7.842, 7.169], [6.53, 1.416, 0.69]], "In": [[0.954, 7.569, 4.121], [0.521, 9.816, 6.758], [8.934, 10.799, 9.964], [4.33, 7.33, 4.157]], "O": [[3.982, 0.964, 7.143], [3.305, 4.566, 1.963], [9.353, 5.272, 7.635], [10.772, 0.689, 3.174], [10.688, 2.959, 9.237], [5.359, 5.656, 3.569], [8.093, 7.248, 0.424], [4.679, 2.471, 1.208], [0.889, 2.119, 6.935], [8.479, 1.75, 0.093], [5.081, 9.379, 7.184], [2.907, 10.319, 2.585], [2.428, 8.515, 6.009], [7.52, 10.597, 8.344], [2.37, 1.542, 1.316], [6.831, 3.774, 5.363], [8.328, 9.008, 2.626], [5.797, 0.392, 2.361], [5.514, 1.211, 9.918], [9.559, 4.877, 0.345], [4.142, 5.987, 7.687], [3.857, 4.586, 9.901], [7.204, 4.588, 9.421], [6.92, 3.439, 1.238], [8.771, 2.726, 7.265], [10.442, 6.636, 2.666], [4.589, 8.898, 10.547], [4.46, 0.895, 4.673], [7.722, 10.528, 4.7], [10.154, 3.101, 2.437], [1.229, 4.1, 0.506], [0.124, 8.039, 7.915], [3.12, 6.009, 5.144], [5.477, 8.387, 2.123], [6.114, 7.425, 9.185], [10.35, 8.707, 5.181], [5.764, 5.914, 0.657], [3.445, 3.477, 5.98], [4.571, 9.324, 4.379], [6.537, 1.202, 6.598], [1.229, 5.114, 3.356], [9.944, 0.471, 5.55], [7.971, 5.216, 2.824], [0.5, 7.09, 0.263], [0.634, 6.415, 5.86], [2.212, 2.356, 3.779], [2.576, 7.517, 2.821], [9.052, 6.004, 4.99], [6.795, 5.929, 6.715], [8.314, 8.29, 7.139], [10.613, 3.618, 5.172], [7.247, 10.201, 0.273], [0.171, 1.017, 0.034], [4.709, 3.177, 3.672], [0.119, 9.178, 2.48], [5.41, 3.305, 7.648], [10.061, 0.25, 8.163], [10.086, 9.215, 10.579], [3.186, 6.867, 0.529], [2.645, 2.379, 9.213], [1.639, 4.815, 7.723], [1.63, 10.27, 8.562], [6.447, 7.7, 4.923], [1.722, 0.087, 5.43], [1.935, 9.548, 0.327], [2.539, 7.508, 8.88]], "Sn": [[0.94, 1.29, 8.846], [3.594, 10.288, 5.854], [1.077, 0.012, 1.618], [2.297, 6.689, 7.003], [9.92, 4.771, 3.484], [3.881, 1.295, 2.805], [5.338, 4.376, 2.037], [6.446, 8.378, 0.236], [3.477, 8.75, 1.372], [3.493, 3.914, 7.975], [9.541, 10.062, 3.89], [6.418, 9.587, 3.528], [2.897, 4.24, 4.142], [1.001, 8.547, 9.695], [7.662, 5.184, 0.372], [7.097, 5.691, 4.614], [9.721, 6.998, 6.644], [9.758, 7.962, 1.31], [10.18, 3.003, 0.411], [8.475, 0.774, 6.862], [1.633, 5.869, 1.445], [10.669, 3.805, 7.332], [4.263, 6.603, 9.701]]}}, "run_times": ["melt and quench on the learned potential PET-MAD-S 1.6, 6 runs (99 to 102 atoms): 2,031 to 4,494 s each on 16 vCPUs (AMD EPYC, Intel Xeon).", "r²SCAN response to a field in our DFT code, 4 runs (99 to 102 atoms): 33 to 42 s each on one H100."]}